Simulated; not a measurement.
{"formula": "PdSbS", "space_group": "P2_13", "property": "surface energy and work function", "of": {"face": "(1 0 0)", "termination": "SbS, with Pd at 0.67 Å beneath it as cut"}, "method": {"name": "r²SCAN on a slab", "program": "dft", "known_error": "In our r²SCAN tests, work functions were 0.2 eV too low on average and up to 0.7 (37 faces of 16 crystals), and five elements' mean surface energies within 21% of measurement; compounds' are untested."}, "notes": ["The surface stress is rough: in our test on one face of a metal, it went from 0.8 to 1.9 N/m with the mesh and the thickness.", "The cut breaks 5.1 Pd–S (2.57 Å) and 5.1 Pd–Sb (2.65 Å) bonds per nm², for the two new faces together.", "The slab is bare and stoichiometric. A learned potential (PET-OMat) chose its cut and starting positions, from which r²SCAN relaxed it. A reconstruction may have been missed, and no other thickness was tried.", "The values leave out spin–orbit coupling."], "values": {"surface_energy_J_per_m2": 0.49, "work_function_eV": 4.93, "tensile_surface_stress_averaged_over_directions_N_per_m": 2.0, "outer_atoms_move_out_from_slab_middle_A": {"S": -0.06, "Sb": 0.02}}, "structure": {"cell": {"a": 6.244}, "sites": [["Pd", "4a", 0.0084, 0.0084, 0.0084], ["Sb", "4a", 0.3811, 0.3811, 0.3811], ["S", "4a", 0.6114, 0.6114, 0.6114]], "relaxed_in": "r²SCAN", "starting_structure": "a calculated one from the Materials Project", "slab": {"atoms": 24, "thickness_A": 12.5, "surface_cell": {"a": 6.24, "b": 6.24, "gamma": 90.0}}}, "ground_state": {"method": "r²SCAN", "program": "dft", "energy_above_hull_meV_per_atom": 0, "magnetic_order": "none"}, "run_times": {"this_property": ["The learned potential PET-OMat, first guess at the structure, which DFT may not use (12 atoms): 10 s on 4 vCPUs (AMD EPYC).", "The learned potential PET-OMat, screening and relaxations of candidate slabs, 3 runs (at most 112 atoms): from 74 s (1 face) to 3.0 min (8 faces) on 16 vCPUs (AMD EPYC), summing to 5.8 min.", "r²SCAN relaxation in a fixed cell, 3 runs (cell with vacuum): from 60 s (24 atoms, 36 k-points, 5 steps) to 2.4 min (48 atoms, 18 k-points, 5 steps) on 16 vCPUs (AMD EPYC), summing to 5.0 min.", "r²SCAN single point, 6 runs: from 29 s (12 atoms, 891 k-points) to 2.9 min (48 atoms, 36 k-points, cell with vacuum) on 16 vCPUs (AMD EPYC), summing to 6.9 min.", "Together these used 4.7 vCPU-hours.", "These runs were for 3 cuts of its faces together."]}}